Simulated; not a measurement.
{"formula": "ZnInF5", "space_group": "C2/c", "property": "band gap", "method": {"name": "HSE06, without phonons or spin–orbit coupling, but for the values that name the coupling", "program": "dft"}, "values": {"band_gap_eV": 5.65, "gap_type": "direct", "valence_top_at": "Γ", "conduction_bottom_at": "Γ", "least_direct_gap_eV": 5.65, "band_gap_with_spin_orbit_eV": 5.65}, "structure": {"cell": {"a": 8.727, "b": 6.372, "c": 7.867, "beta": 116.87}, "sites": [["Zn", "4e", 0, 0.482, 0.25], ["In", "4a", 0, 0, 0], ["F", "4e", 0, 0.1262, 0.25], ["F", "8f", 0.0355, 0.3082, 0.9517], ["F", "8f", 0.2583, 0.0605, 0.6504]], "relaxed_in": "r²SCAN", "starting_structure": "a guess, made by putting other elements into a known structure and scaling its cell"}, "ground_state": {"method": "r²SCAN", "program": "dft", "energy_above_hull_meV_per_atom": 62, "band_gap_eV": 4.02, "magnetic_order": "none"}, "notes_on_the_results": {"notes": ["Spin–orbit coupling doesn't change the gap in r²SCAN on this structure, and so is taken not to change HSE06's."], "on_the_method": {"known_error": "In our tests on ten ionic halides to which it gave 4 to 6 eV, HSE06 was 1.1 to 2.6 eV narrower than the measured band gap."}}, "run_times": {"this_property": ["HSE06 single point with band energies (14 atoms, 32 k-points, bands at 2 k-points): 15 s on 16 vCPUs (AMD EPYC).", "r²SCAN+SOC single point with band energies (14 atoms, 60 k-points, with a search for the band edges over many further k-points): 11 s on 16 vCPUs (AMD EPYC).", "Together these used 6.9 vCPU-minutes.", "Of these, the runs added for a study of the band edges with spin–orbit coupling (methods run: r²SCAN+SOC) used 2.9 vCPU-minutes.", "A calculation may also rest on runs that weren't added for it."]}}